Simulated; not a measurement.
{"material": "amorphous Al₄₄Hf₂₅Y₁₇Ti₁₄ oxide", "family": "amorphous high-κ oxides", "design": {"base": "Al", "second": "Hf", "second_percent": 25, "third": "Ti", "third_percent": 14, "fourth": "Y", "fourth_percent": 17, "nitrogen": 0}, "nominal_atomic_percent": {"Al": 16.33, "Hf": 9.28, "O": 62.89, "Ti": 5.19, "Y": 6.31}, "method": "One cell of this glass, which learned potentials quenched from the melt and DFT then relaxed. One cell's values scatter about the glass's. Springs kept the hot anions from pairing. So fast a quench leaves more disorder than a real glass has, and the composition may really crystallise or unmix. VASP then calculated the cells in r²SCAN+rVV10 at one k-point, without spin. A cell counts as relaxed if no force is over 0.15 eV/Å. A learned potential proposes how the ions follow a strain or a field, and directions in which it slides are pinned. That can leave one cell's modulus a fifth too high. The moduli are Voigt's averages, an upper bound. Neighbours are counted within 1.32 times the cation's usual distance to its three nearest anions, and their means are over the cations. The mean bond length averages each kind of bond's median. The formation energy is from the elements' crystals and molecules, whose runs had their own cutoff and k-meshes, with no correction. The electrons' responses are plain r²SCAN's. The spectrum is of independent electrons on a finer mesh, with the empty bands raised by HSE06's shift. Tauc's line is fitted where α is 30,000 to 200,000 per cm, and no gap is given where it ends well below the cells' lowest transitions. The index is at 633 nm, from ε∞ in a finite field, with that spectrum's dispersion.", "check_against_measurements": {"summary": "Against measurements on dense films and bulk glasses of oxides and oxynitrides, this method's mean error, and its root-mean-square error in a change, were: density 1% low and 5% (45 cases); Young's modulus 18% low and 21% (29 cases); index 1% high and 3% (34 cases); dielectric constant κ 3% low and 37% (76 cases); Tauc gap 13% low and 23% (31 cases, and 1 with no value). Over amorphous materials of all sorts, they were 1% high and 2% for 50 bond lengths, and 1% high and 13% for 53 coordination numbers. No formation energy or thermal conductivity was compared.", "properties": {"density": {"bar": "met", "least_change_taken_as_resolved": "12%"}, "Young's modulus": {"bar": "missed, with an error in a change of 21% (23% among films), against a bar of 11% and 64% for predicting no change", "least_change_taken_as_resolved": "26%"}, "refractive index": {"bar": "missed, with an error in a change of 4.1% among films, against a bar of 3.5% and 19% for predicting no change", "least_change_taken_as_resolved": "7%"}, "dielectric constant κ": {"bar": "missed, with an error in a change of 37% (45% among films), against a bar of 15% and 90% for predicting no change", "least_change_taken_as_resolved": "57%"}, "Tauc gap": {"bar": "missed, with an error in a change of 23%, against a bar of 9% and 39% for predicting no change", "least_change_taken_as_resolved": "26%"}, "mean bond length": {"bar": "missed, with an error in a change of 2.7% among films, against a bar of 2% and 22% for predicting no change", "least_change_taken_as_resolved": "4%"}, "mean coordination number": {"bar": "missed, with an error in a change of 13% (15% among films), against a bar of 10% and 69% for predicting no change", "least_change_taken_as_resolved": "17%"}}}, "atoms_in_the_cell": {"Al": 16, "Hf": 9, "O": 61, "Ti": 5, "Y": 6}, "density_g_per_cm3": 5.172, "youngs_modulus_gpa": 117.747, "mean_coordination": 5.417, "mean_bond_length_angstrom": 2.015, "formation_energy_ev_per_atom": -3.453, "static_dielectric_constant": 14.153, "refractive_index": 1.902, "tauc_gap_ev": 4.068, "bulk_modulus_gpa": 104.918, "shear_modulus_gpa": 44.84, "electronic_dielectric_constant": 3.516, "hse06_gap_between_levels_at_gamma_ev": 4.192, "failures": [], "structure_from_the_learned_potential": {"cubic_cell_side_angstrom": 10.698, "positions_angstrom": {"Al": [[8.517, 3.17, 4.602], [1.938, 2.649, 0.56], [5.007, 10.627, 6.67], [9.044, 4.113, 7.831], [7.79, 0.312, 0.489], [5.584, 0.005, 4.119], [0.111, 5.861, 10.307], [3.28, 5.71, 9.199], [10.423, 9.209, 10.261], [2.595, 0.693, 5.683], [4.553, 4.398, 0.778], [3.221, 5.584, 5.219], [4.933, 1.368, 1.268], [6.604, 8.721, 2.362], [6.032, 6.721, 10.513], [2.033, 5.169, 2.15]], "Hf": [[8.346, 3.855, 10.623], [1.462, 3.125, 4.394], [1.574, 0.217, 2.161], [1.783, 3.692, 7.859], [9.946, 2.535, 2.086], [6.951, 5.235, 2.637], [5.555, 9.426, 9.606], [0.491, 7.824, 2.585], [6.453, 4.456, 6.447]], "O": [[1.511, 5.467, 9.251], [0.627, 9.961, 8.936], [6.702, 6.795, 6.259], [6.161, 8.252, 0.653], [10.214, 3.376, 4.196], [2.077, 1.263, 3.98], [1.833, 9.254, 3.399], [3.117, 1.309, 1.189], [4.634, 5.202, 6.121], [1.999, 2.376, 9.431], [7.062, 5.449, 0.446], [6.987, 9.497, 4.073], [0.609, 6.064, 1.38], [8.456, 1.89, 0.763], [9.605, 0.608, 7.451], [0.039, 6.903, 4.479], [10.076, 7.509, 10.007], [5.948, 0.257, 8.291], [8.507, 4.059, 2.095], [0.738, 9.266, 1.072], [10.602, 3.256, 7.885], [3.589, 6.984, 8.062], [9.385, 5.182, 9.432], [9.424, 10.016, 5.128], [7.371, 4.973, 8.099], [9.482, 8.624, 3.015], [2.171, 2.497, 6.198], [5.166, 2.849, 0.23], [8.968, 10.259, 10.127], [5.431, 1.155, 2.866], [8.979, 8.481, 7.018], [1.757, 5.155, 6.192], [8.365, 2.676, 8.977], [5.998, 0.332, 0.178], [2.803, 4.263, 0.794], [5.797, 2.814, 7.304], [3.682, 4.148, 8.516], [3.519, 0.624, 7.326], [3.704, 9.498, 9.786], [1.354, 10.289, 6.255], [8.312, 1.669, 3.712], [4.495, 5.89, 10.477], [8.323, 3.219, 6.343], [7.752, 10.072, 1.919], [10.334, 3.601, 0.281], [5.1, 4.837, 2.347], [4.895, 8.954, 7.175], [0.626, 1.363, 0.734], [0.853, 7.904, 7.099], [1.217, 3.289, 2.299], [3.692, 7.324, 5.224], [4.013, 10.331, 5.027], [2.608, 6.929, 2.692], [6.246, 0.64, 5.664], [7.147, 7.126, 3.033], [4.836, 9.013, 2.848], [9.592, 5.669, 6.856], [7.233, 4.409, 4.472], [2.649, 4.671, 3.821], [6.278, 7.518, 8.948], [10.412, 0.622, 2.855]], "Ti": [[0.382, 6.471, 6.202], [4.994, 7.199, 6.829], [3.414, 8.32, 3.647], [10.331, 9.812, 6.801], [8.794, 10.565, 3.496]], "Y": [[8.406, 6.97, 8.397], [7.569, 1.333, 7.246], [4.468, 2.107, 8.821], [10.398, 1.47, 9.352], [2.487, 9.189, 7.997], [8.335, 7.936, 4.917]]}}, "structure_relaxed_by_dft": {"cubic_cell_side_angstrom": 10.673, "positions_angstrom": {"Al": [[8.501, 3.172, 4.58], [1.978, 2.64, 0.562], [4.989, 10.603, 6.641], [9.013, 4.085, 7.804], [7.792, 0.306, 0.468], [5.578, 0.001, 4.093], [0.064, 5.689, 10.363], [3.231, 5.702, 9.216], [10.38, 9.118, 10.237], [2.579, 0.696, 5.657], [4.566, 4.404, 0.776], [3.204, 5.617, 5.24], [4.949, 1.376, 1.25], [6.609, 8.706, 2.342], [5.985, 6.722, 10.486], [2.074, 5.17, 2.172]], "Hf": [[8.265, 3.837, 10.571], [1.471, 3.132, 4.381], [1.575, 0.218, 2.137], [1.78, 3.685, 7.85], [9.938, 2.569, 2.077], [6.928, 5.224, 2.623], [5.534, 9.414, 9.559], [0.515, 7.808, 2.576], [6.433, 4.444, 6.418]], "O": [[1.474, 5.409, 9.258], [0.602, 9.89, 8.909], [6.698, 6.787, 6.262], [6.176, 8.259, 0.618], [10.192, 3.406, 4.165], [2.075, 1.259, 3.96], [1.834, 9.245, 3.382], [3.138, 1.306, 1.166], [4.62, 5.241, 6.143], [2.019, 2.359, 9.407], [6.992, 5.43, 0.431], [6.974, 9.468, 4.056], [0.638, 6.037, 1.427], [8.522, 1.87, 0.696], [9.608, 0.614, 7.431], [0.056, 6.882, 4.456], [10.033, 7.407, 10.047], [5.934, 0.267, 8.258], [8.43, 4.016, 2.057], [0.731, 9.25, 1.061], [10.576, 3.243, 7.885], [3.534, 6.984, 8.083], [9.316, 5.138, 9.374], [9.388, 10.008, 5.137], [7.311, 4.935, 8.093], [9.482, 8.626, 3.023], [2.167, 2.487, 6.181], [5.209, 2.866, 0.224], [8.931, 10.179, 10.083], [5.429, 1.167, 2.853], [8.958, 8.447, 7.012], [1.746, 5.146, 6.2], [8.329, 2.645, 8.936], [6.002, 0.347, 0.16], [2.819, 4.249, 0.799], [5.763, 2.79, 7.233], [3.683, 4.161, 8.51], [3.502, 0.62, 7.301], [3.689, 9.509, 9.77], [1.355, 10.244, 6.229], [8.31, 1.678, 3.69], [4.446, 5.912, 10.485], [8.306, 3.21, 6.32], [7.745, 10.06, 1.91], [10.304, 3.748, 0.312], [5.068, 4.832, 2.363], [4.87, 8.943, 7.187], [0.63, 1.418, 0.728], [0.842, 7.869, 7.076], [1.252, 3.276, 2.303], [3.652, 7.35, 5.252], [4.002, 10.303, 5.002], [2.635, 6.928, 2.704], [6.234, 0.624, 5.637], [7.161, 7.115, 3.0], [4.842, 8.997, 2.826], [9.529, 5.641, 6.82], [7.225, 4.418, 4.455], [2.664, 4.681, 3.845], [6.204, 7.468, 8.89], [10.393, 0.64, 2.82]], "Ti": [[0.355, 6.441, 6.185], [5.015, 7.174, 6.913], [3.42, 8.329, 3.664], [10.312, 9.776, 6.795], [8.8, 10.536, 3.48]], "Y": [[8.382, 6.934, 8.391], [7.567, 1.309, 7.206], [4.466, 2.102, 8.788], [10.378, 1.443, 9.33], [2.478, 9.153, 7.968], [8.314, 7.916, 4.907]]}}, "run_times": ["melt and quench on the learned potential PET-MAD-S 1.6 (with VASP's single points, to correct its pressure), 6 runs (97 atoms): 4,482 to 5,100 s each on 4 vCPUs (Intel Xeon).", "r²SCAN+rVV10 relaxation in VASP, 6 runs (97 atoms): 305 to 588 s each on 16 vCPUs (AMD EPYC, Intel Xeon).", "r²SCAN response to a field in VASP, 4 runs (97 atoms): 930 to 1,749 s each on 16 vCPUs (AMD EPYC, Intel Xeon).", "r²SCAN+rVV10 force constants in VASP, 4 runs (97 atoms): 442 to 838 s each on 16 vCPUs (AMD EPYC, Intel Xeon).", "r²SCAN+rVV10 elastic constants in VASP, 6 runs (97 atoms): 875 to 2,171 s each on 16 vCPUs (AMD EPYC, Intel Xeon).", "HSE06 levels in VASP, 4 runs (97 atoms): 175 to 341 s each on 16 vCPUs (AMD EPYC, Intel Xeon).", "r²SCAN optical spectrum in VASP, 4 runs (97 atoms): 626 to 1,189 s each on 16 vCPUs (AMD EPYC)."]}